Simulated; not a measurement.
{"formula": "Sc4Ni2PdAg", "space_group": "R-3m", "property": "plasma frequency and Fermi velocity", "method": {"name": "r²SCAN", "program": "The DFT code and BoltzTraP2 26.3.1", "known_error": "In our tests on 28 metals, its plasma frequencies missed the measured ones by 13% in the median and were mostly too high, most of all in the magnets Fe and FeSn, at 1.7 and 2.6 times the measured."}, "notes": ["BoltzTraP2 interpolated the bands from 1030 irreducible k-points. The sums over the Fermi surface are at 300 K, without spin–orbit coupling. The plasma frequency is Drude's, unscreened. All electrons are taken to have one mean free path λ, which isn't calculated. Correlations that make electrons heavier are left out."], "values": {"plasma_frequency_eV": 5.09, "rms_fermi_velocity_1e5_m_per_s": 5.23, "resistivity_times_mean_free_path_1e-16_ohm_m2": 10.4, "lowest_plasma_frequency_eV": 4.97, "highest_plasma_frequency_eV": 5.15, "resistivity_times_mean_free_path_along_best_axis_1e-16_ohm_m2": 10.1, "resistivity_times_mean_free_path_along_worst_axis_1e-16_ohm_m2": 11.0}, "structure": {"cell": {"a": 4.606, "c": 22.599}, "sites": [["Sc", "6c", 0, 0, 0.1225], ["Sc", "6c", 0, 0, 0.373], ["Ni", "6c", 0, 0, 0.2507], ["Pd", "3a", 0, 0, 0], ["Ag", "3b", 0, 0, 0.5]], "relaxed_in": "r²SCAN", "starting_structure": "a calculated one from the Alexandria database"}, "ground_state": {"method": "r²SCAN", "program": "dft", "energy_above_hull_meV_per_atom": 38, "magnetic_order": "none"}, "notes_on_the_results": {"notes": ["The plasma frequency is 5.15 eV in the ab plane and 4.97 along c, with a root mean square of 5.09. On their own k-mesh, these sums have 0.63 states per eV and atom at the Fermi level.", "The resistivity times λ is 10.1 × 10⁻¹⁶ Ω m² in the ab plane and 11.0 along c, with a harmonic mean of 10.4."]}, "run_times": {"this_property": ["r²SCAN single point with band energies, 2 runs (8 atoms, 392 k-points): 17 s (bands at 58 k-points) and 24 s (bands at 144 k-points) on 4 vCPUs (AMD EPYC).", "r²SCAN single point with band energies, 5 runs (8 atoms, 392 k-points): from 13 s (bands at 320 k-points) to 19 s (bands at 1,030 k-points) on 16 vCPUs (AMD EPYC), summing to 79 s.", "BoltzTraP2, band interpolation and Boltzmann transport, 4 runs (8 atoms, 6 bands): from 6 s (58 irreducible k-points) to 13 s (1,030 irreducible k-points) on 4 vCPUs (AMD EPYC), summing to 33 s.", "Together these used 26 vCPU-minutes."]}}